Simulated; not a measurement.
{"formula": "Hf3Sn", "space_group": "I4/mmm", "property": "relaxed structure and formation energy", "method": {"name": "r²SCAN", "program": "dft", "known_error": "On alloys and other crystals with few anions or none in our tests, it missed measured formation enthalpies by 0.05 eV per atom and volumes by 1.5% on average. Its competing phases and elements may have used any of our builds. Put on one zero, their energies agreed within 0.13 meV per atom in nine of ten, but about one magnetic run in fifty ended in another state."}, "notes": ["A learned potential took the relaxation's first steps, and DFT finished it. No distortion of lower symmetry was looked for, except any that an order of spins or orbitals brings, so the crystal may be unstable against one.", "The values with spin–orbit coupling rest on a further run, with no atom moved. All the others leave it out.", "The hull is built from a list of measured and predicted phases of these elements, in the same method. Most of those were relaxed by a learned potential and then loosely by DFT, which in a few left the potential's cell as it was.", "In our tests the cohesive energies of 22 transition metals missed by 0.4 eV per atom on average, and a compound carries its elements' errors in proportion.", "The states at the Fermi level are averaged over about 0.1 eV.", "A label such as Hf1 counts that element's sites, in the structure's order.", "The formation energy is relative to hcp Hf and grey Sn.", "The relaxed crystal is itself among the listed phases, one from the Materials Project.", "r²SCAN puts grey tin, the reference for Sn, about 0.1 eV per atom too far below white tin, the metal (against the real difference in Mehl et al., arXiv:2010.07168). So a metal's formation energy can be about 0.1 eV too high for each Sn atom, as our fit to measured intermetallics also finds, with a wide scatter. That changes its energy above the hull only where elemental Sn is a competing phase."], "structure": {"cell": {"a": 4.302, "c": 9.406}, "sites": [["Hf", "2a", 0, 0, 0], ["Hf", "4d", 0, 0.5, 0.25], ["Sn", "2b", 0, 0, 0.5]], "relaxed_in": "r²SCAN", "before_relaxation": {"source": "a calculated one from the Materials Project", "space_group": "I4/mmm", "cell": {"a": 4.297, "c": 9.391}, "sites": [["Hf", "2a", 0, 0, 0], ["Hf", "4d", 0, 0.5, 0.25], ["Sn", "2b", 0, 0, 0.5]]}}, "values": {"formation_energy_eV_per_atom": -0.274, "energy_above_hull_meV_per_atom": 14, "cohesive_energy_eV_per_atom": 5.86, "band_gap_eV": 0.0, "states_at_fermi_level_per_eV_per_atom": 0.56, "unenhanced_sommerfeld_coefficient_mJ_per_K2_per_mol_of_atoms": 1.31, "density_g_per_cm3": 12.48, "volume_Å3_per_atom": 21.76, "magnetic_order": "none", "formation_energy_with_spin_orbit_eV_per_atom": -0.275, "band_gap_with_spin_orbit_eV": 0.0, "states_at_fermi_level_with_spin_orbit_per_eV_per_atom": 0.58, "dimensions_of_bonding": 3, "is_polar": false, "nearest_neighbours_Å": {"Hf–Hf": 3.04, "Hf–Sn": 3.04}, "neighbours": {"Hf1": "4 Sn at 3.04 Å and 8 Hf at 3.19 Å [cuboctahedron]", "Hf2": "8 Hf (4 at 3.04 and 4 at 3.19 Å) and 4 Sn at 3.19 Å [cuboctahedron]", "Sn": "12 Hf (4 at 3.04 and 8 at 3.19 Å) [cuboctahedron]"}, "lowest_mixture_of_other_formulas": [{"formula": "Hf5Sn3", "space_group": "P6_3/mcm", "share_of_atoms": 0.667, "formation_energy_eV_per_atom": -0.433, "structure_is_from": "the Materials Project"}, {"formula": "Hf", "share_of_atoms": 0.333}], "energy_above_that_mixture_meV_per_atom": 14}, "notes_on_the_results": {"notes": ["Another structure of this formula, one from the Materials Project in space group Pm-3m, lies 8 meV per atom above the crystal.", "No lower state came from starting with parallel spins."]}, "run_times": {"relaxation_and_ground_state": ["r²SCAN single point, 4 runs (4 atoms): from 5 s (400 k-points, spin-polarised, light settings) to 8 s (128 k-points, spin-polarised) on 4 vCPUs, summing to 25 s.", "r²SCAN relaxation, 2 runs (4 atoms, 5 steps): 10 s (432 k-points) and 30 s (3,087 k-points) on 4 vCPUs (Intel Xeon 6975P-C).", "r²SCAN single point with band energies (4 atoms, 600 k-points, bands at 284 k-points): 3 s on one H100 GPU.", "r²SCAN single point with density of states (4 atoms, 1,728 k-points): 17 s on 4 vCPUs (Intel Xeon 6975P-C).", "r²SCAN+SOC single point with density of states (4 atoms, 1,728 k-points): 4 s on one H100 GPU.", "Together these used 5.5 vCPU-minutes and 6 s of an H100."]}}